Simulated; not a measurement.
{"formula": "Hf2Pd3Hg", "space_group": "P4mm", "property": "optical response and colour of a metal", "method": {"name": "r²SCAN", "program": "dft", "known_error": "In our tests on 21 metals, its reflectance near 633 nm missed the measured one by 4 percentage points in the median, but by 19 to 28 in copper, TiN and AuAl₂, and in an earlier test by 38 in VN."}, "notes": ["The spectrum is that of independent particles, without local fields or spin–orbit coupling. The free electrons' damping isn't calculated, but taken as 0.1 eV. The transitions between bands are smeared by 0.1 eV, and their lifetimes, which would smooth peaks and dips, are left out.", "A reflectance is a flat surface's at normal incidence, and the colour is that of its mirror reflection in daylight. They and ε are means over polarisations. The film is free-standing and has that mean ε, and the sunlight is AM1.5G. The sphere is far smaller than the wavelength, and a value for a range is a mean over photon energy. The dip is the lowest clear local minimum from 390 to 750 nm, and its place is only rough.", "The lowest plasmon is taken as the first energy at which ε₁ rises through zero with an ε₂ under 2, or under 5 if that zero is sharp. The strongest peak of energy loss can lie far higher. Over 8 eV ε₁ often grazes zero, so the plasmon can be many eV wide, and another zero could have counted. Its energy hasn't been tested against measurement."], "values": {"unscreened_plasma_energy_of_free_electrons_eV": 3.61, "least_unscreened_plasma_energy_over_polarisations_eV": 2.73, "polarisation_of_plasmon_and_onset": "across c", "lowest_plasmon_eV": 11.46, "interband_onset_eV": null, "reflectance_percent": {"450 nm": 45, "550 nm": 42, "633 nm": 41, "650 nm": 41}, "permittivity_at_633_nm": {"ε1": 10, "ε2": 13}, "dip_in_reflectance": {"wavelength_nm": 630, "reflectance_percent": 41}, "interband_ε2": {"0.5 eV": 42, "0.75 eV": 14, "1 eV": 14, "1.25 eV": 16, "1.5 eV": 13, "2 eV": 13, "3 eV": 15, "5 eV": 13}, "colour_CIELAB": {"L*": 71, "a*": -1, "b*": -3, "C*": 3}, "sunlight_absorbed_by_an_opaque_piece_percent": 54, "daylight_through_a_10_nm_film_percent": 29, "width_of_hyperbolic_range_eV": 0.0, "absorption_of_a_small_sphere_in_water_um2_per_um3": {"400 to 700 nm": 10, "700 to 1350 nm": 6.5}, "mean_interband_ε2_from_800_to_2500_nm": 16}, "structure": {"cell": {"a": 3.475, "c": 8.768}, "sites": [["Hf", "1a", 0, 0, 0], ["Hf", "1b", 0.5, 0.5, 0.4686], ["Pd", "1a", 0, 0, 0.3169], ["Pd", "1a", 0, 0, 0.6399], ["Pd", "1b", 0.5, 0.5, 0.1408], ["Hg", "1b", 0.5, 0.5, 0.808]], "relaxed_in": "r²SCAN", "starting_structure": "a calculated one from the Open Quantum Materials Database"}, "ground_state": {"method": "r²SCAN", "program": "dft", "energy_above_hull_meV_per_atom": 0, "magnetic_order": "none"}, "notes_on_the_results": {"notes": ["The free electrons' plasma energy is 3.61 eV (4.0 across c and 2.7 along c). The plasmon is given for light polarised across c, where the crystal conducts best. That polarisation's ε₁ first rises through zero at 1.02 eV, but with an ε₂ of 16 that is too damped to count as a plasmon. The lowest zero that is sharp, or has little loss, is the plasmon at 11.46 eV.", "Up to 8 eV, the mean ε₂ of the transitions between bands has a local peak of 17 at 4.0 eV. For light polarised across c, the ε₂ of the transitions between bands is already over 1 at 0.3 eV, the lowest energy that is looked at, so no onset is given. A clear window, in which it stays under 1 just above the plasmon, is looked for only where the plasmon lies under 5 eV.", "At 633 nm, depending on the polarisation, it reflects 40% across c and 44% along c, a contrast of 4 points.", "The absorption of a small sphere of it in water has no strong, clear peak between 0.5 and 5 eV, but rises to 41 μm² per μm³ by 5 eV. The sphere's plasmon needs ε₁ near −3.5 and a small ε₂.", "From 0.68 eV to 1.02 eV, ε₁ is negative for one polarisation and positive for another, and that is the widest of several such stretches. But to count as hyperbolic it has to be larger in size than ε₂ in both, and no such range is 0.05 eV wide. Within that stretch it comes nearest at 0.80 eV, where ε is −11 + 19i across c and 8.1 + 14i along c."]}, "run_times": {"this_property": ["r²SCAN single point with independent-particle optics (6 atoms, 588 k-points, 147-point k-mesh for the optics, 121 bands, k·p interpolation between the k-points): 82 s on 4 vCPUs (Intel Xeon)."]}}